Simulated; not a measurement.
{"material": "amorphous SiO₂/largely crystalline HfO₂ with an oxide layer of 50% Lu and 50% Sc", "family": "dipole layers between amorphous silica and largely crystalline hafnia", "design": {"dopant": "Sc", "codopant": "Lu", "share": 50}, "added_cations_1e14_per_cm2": {"Lu": 3.63, "Sc": 3.63}, "method": "Learned potentials made this structure. NEP89 quenched the two films, and PET-MAD relaxed them, and then, with every mass set to 25 u, melted the middle of the stack at 5000 K, held it at 3200 K for 4.5 ps, cooled it to 1400 K in 9 ps and then to 100 K, and relaxed it. r²SCAN at 500 eV (PAW, Γ point, dipole correction) then relaxed it for up to 12 steps, towards 0.12 eV/Å. Atoms tagged 0 stayed where the potentials put them, and those tagged 2 moved as one body. The undoped stacks' and crystalline oxides' values were calculated beforehand in the DFT code, with the same PAW files. A threshold shift is the vacuum step of a blank, which is the same stack with a layer of HfO₂, less this stack's.", "check_against_measurements": "This method missed its check: for six elements, differences between mean shifts were 0.32 V off, where 0.25 was allowed and predicting no change gives 0.44. That supports a large change's direction, and not its size. The other quantities are unchecked. No measured shift was compared for Lu. Measured with Sc alone, in other stacks: −0.05 V for a whole film of its oxide, with fixed charge taken out (Adachi et al., ECS Transactions 11(4), 157, 2007).", "limits": "There is no silicon channel, gate metal or fixed charge, and the layer was put at the interface by hand. The potentials have no explicit long-range electrostatics. PET-MAD's energies favour large dipoles more than r²SCAN's do, so it probably exaggerates differences between layers. The slab's free faces can set its gap. The melt's height is fixed by an assumed volume for each oxide, which the added thickness mostly repeats.", "note": "This is one small glass. Its step scatters from glass to glass by 0.6 to 1.2 V, depending on the layer, so only the mean of many is a prediction. A state's shares are as the DFT code divides it among the atoms, and another division would give other shares.", "zero_of_the_shifts": "The blank only adds HfO₂ to HfO₂, which should shift nothing, yet its vacuum step lies 0.26 ± 0.05 V from that of the stack with no layer, for an unknown cause. So the zero of these shifts is unsure by about that much, and those from the blank were mostly more negative than the measured ones. This layer's mean shift is negative from the blank and positive from the stack with no layer, so the calculation doesn't show which way it moves a threshold.", "threshold_shift_of_all_cells_V": {"mean": -0.151, "standard_error": 0.079, "cells": 128, "mean_from_the_stack_with_no_layer": 0.113}, "r2SCAN": {"vacuum_step_hafnia_less_silica_eV": -1.75, "slab_gap_eV": 4.224, "highest_filled_state_shares": {"O": 0.95, "Si": 0.03, "Hf": 0.01, "Sc": 0.02, "Lu": 0.01}, "lowest_empty_state_shares": {"O": 0.39, "Si": 0.0, "Hf": 0.61, "Sc": 0.0, "Lu": 0.0}, "threshold_shift_V": -0.194, "largest_force_left_eV_per_angstrom": 0.096, "dopants": {"Lu": {"effective_coordination_number": 5.38, "oxygen_bond_angstrom": 2.214, "share_of_its_oxygens_on_Si": 0.35, "share_of_its_oxygens_on_Hf": 0.76}, "Sc": {"effective_coordination_number": 4.72, "oxygen_bond_angstrom": 2.077, "share_of_its_oxygens_on_Si": 0.75, "share_of_its_oxygens_on_Hf": 0.44}}, "Si_O_Si_bridges": 39, "oxygens_on_one_Si": 18, "O_O_bonds": 0}, "structure_from_the_learned_potentials": {"cell_angstrom": [10.5, 10.5, 29.0], "elements": "O O O O O Si Si O Si Si Si Si O O O O O O Si O O O Si O Si Si O Si Si O O O O O O Si O O O O Si O O O O Si Si Si O O O Si Si Si O O O O O O O Si O O O Si O O Si Si O O Hf Hf O Hf Hf O Hf O O O O O Hf O O O O Hf O O Hf Hf Hf Hf Hf O Hf O O Hf Hf O O O O O O O O Hf O O Hf O Hf O O O O O Hf O O Hf O O O O O Hf O O O O Hf O Hf O O O Hf O O O Sc Sc Sc O Lu Lu Sc Lu O O O O O O Lu O O O", "tags": "11100010101011010011110001001100010111001110101101010011110111000111000021212112221112111112212111112221211122222222222121111112212221112112122211111111111111111111", "positions_angstrom": [[7.847, 0.684, 10.253], [1.238, 7.812, 9.794], [9.244, 6.87, 14.587], [3.056, 2.138, 5.369], [9.836, 2.84, 7.662], [6.588, 8.017, 8.619], [10.27, 7.945, 13.892], [6.633, 6.939, 7.415], [2.749, 8.222, 9.406], [5.746, 5.693, 6.927], [4.962, 2.227, 11.54], [9.728, 3.36, 6.108], [9.85, 9.654, 10.363], [0.575, 7.226, 12.728], [7.892, 8.933, 8.464], [1.863, 10.293, 11.158], [4.562, 0.267, 6.537], [6.863, 2.815, 7.602], [7.794, 6.422, 10.909], [10.321, 0.566, 12.503], [4.271, 0.807, 11.105], [6.685, 7.295, 10.064], [1.737, 2.535, 6.203], [1.404, 1.349, 7.279], [3.181, 6.99, 6.782], [0.356, 6.451, 9.976], [0.522, 5.616, 8.611], [4.098, 9.515, 7.403], [4.612, 9.944, 14.232], [3.677, 8.56, 10.701], [2.936, 9.624, 8.555], [5.341, 8.984, 8.292], [10.031, 4.957, 6.233], [6.139, 10.29, 13.807], [1.696, 6.51, 6.381], [0.757, 3.75, 16.132], [6.474, 1.987, 12.072], [6.023, 0.713, 16.514], [3.284, 7.019, 8.417], [5.412, 4.876, 8.288], [3.401, 9.985, 11.463], [0.416, 1.532, 9.856], [10.49, 4.668, 13.296], [1.871, 3.975, 6.971], [2.529, 5.519, 13.262], [6.883, 3.196, 6.007], [0.358, 0.298, 10.996], [1.075, 5.645, 12.627], [3.531, 8.483, 6.28], [4.162, 3.177, 12.535], [0.426, 2.668, 5.247], [4.596, 1.534, 16.198], [5.512, 3.273, 8.402], [0.095, 1.511, 8.235], [9.309, 6.791, 10.377], [7.575, 4.855, 10.723], [7.482, 4.046, 14.527], [1.052, 5.445, 11.024], [6.562, 4.777, 5.878], [7.52, 6.903, 12.486], [3.61, 9.642, 13.016], [8.664, 10.117, 9.317], [9.449, 0.382, 8.137], [4.343, 6.039, 6.202], [8.344, 2.953, 5.4], [7.929, 7.582, 13.889], [5.498, 2.858, 9.979], [5.0, 5.58, 15.298], [0.892, 5.282, 7.073], [4.426, 1.811, 6.16], [4.299, 2.592, 7.583], [5.72, 2.302, 5.312], [7.412, 1.68, 23.323], [0.596, 2.832, 19.648], [2.16, 0.537, 23.742], [0.288, 7.583, 19.58], [3.912, 1.687, 23.322], [5.656, 9.349, 20.132], [9.212, 10.209, 18.304], [2.157, 5.79, 23.75], [0.409, 2.94, 21.744], [9.16, 8.23, 23.692], [3.96, 1.488, 17.719], [6.939, 8.104, 15.026], [3.991, 3.015, 19.553], [5.664, 0.536, 23.746], [5.534, 7.038, 19.01], [4.823, 3.016, 15.66], [0.106, 1.058, 18.804], [7.255, 2.843, 19.616], [7.734, 0.984, 18.863], [0.407, 5.465, 21.936], [3.907, 6.94, 23.32], [2.074, 0.171, 18.506], [9.16, 9.598, 22.213], [6.397, 4.313, 16.079], [7.241, 7.881, 19.631], [0.932, 3.502, 17.767], [9.237, 3.349, 14.042], [8.833, 6.686, 19.49], [9.157, 5.788, 23.753], [0.409, 1.683, 23.323], [5.661, 9.601, 22.217], [5.721, 4.098, 20.159], [5.659, 5.792, 23.749], [2.245, 9.404, 20.116], [7.208, 9.088, 17.972], [2.092, 4.65, 15.92], [7.412, 0.215, 21.925], [5.659, 2.978, 23.697], [9.16, 2.975, 23.705], [2.159, 9.604, 22.214], [2.156, 8.231, 23.686], [0.409, 8.191, 21.733], [7.41, 6.937, 23.322], [0.409, 0.218, 21.927], [9.159, 4.347, 22.23], [7.419, 2.938, 21.744], [5.656, 8.233, 23.692], [0.802, 8.771, 14.785], [3.91, 8.192, 21.734], [9.193, 3.753, 19.853], [2.324, 5.383, 18.071], [3.988, 4.308, 18.096], [0.389, 6.159, 18.089], [5.74, 0.125, 18.527], [2.221, 6.787, 19.739], [7.414, 8.187, 21.736], [3.908, 5.464, 21.937], [9.756, 4.354, 16.019], [3.913, 0.218, 21.93], [5.66, 4.352, 22.228], [2.161, 2.978, 23.697], [9.228, 10.154, 16.328], [7.185, 5.994, 16.925], [5.518, 1.639, 19.769], [0.408, 6.939, 23.319], [3.285, 7.058, 17.399], [3.81, 8.003, 19.562], [9.158, 0.532, 23.743], [9.121, 9.163, 20.051], [7.411, 5.464, 21.936], [2.157, 4.351, 22.226], [3.911, 2.94, 21.74], [1.715, 0.113, 16.528], [0.558, 8.969, 18.184], [7.445, 10.204, 15.395], [3.689, 4.371, 14.251], [8.124, 0.739, 12.5], [2.133, 4.197, 20.03], [2.392, 8.632, 16.2], [8.942, 5.191, 17.865], [7.66, 2.914, 10.677], [0.17, 0.408, 14.892], [7.335, 3.539, 17.759], [4.338, 8.731, 15.309], [3.9, 9.482, 18.122], [8.564, 1.247, 14.432], [3.896, 0.724, 14.997], [8.857, 2.657, 12.176], [5.478, 7.25, 16.546], [8.918, 8.946, 13.484], [2.352, 1.711, 19.756], [0.575, 2.498, 15.094]]}, "structure_after_r2SCAN": {"cell_angstrom": [10.5, 10.5, 29.0], "elements": "O O O O O Si Si O Si Si Si Si O O O O O O Si O O O Si O Si Si O Si Si O O O O O O Si O O O O Si O O O O Si Si Si O O O Si Si Si O O O O O O O Si O O O Si O O Si Si O O Hf Hf O Hf Hf O Hf O O O O O Hf O O O O Hf O O Hf Hf Hf Hf Hf O Hf O O Hf Hf O O O O O O O O Hf O O Hf O Hf O O O O O Hf O O Hf O O O O O Hf O O O O Hf O Hf O O O Hf O O O Sc Sc Sc O Lu Lu Sc Lu O O O O O O Lu O O O", "tags": "11100010101011010011110001001100010111001110101101010011110111000111000021212112221112111112212111112221211122222222222121111112212221112112122211111111111111111111", "positions_angstrom": [[7.842, 0.63, 10.228], [1.266, 7.803, 9.82], [9.405, 6.654, 14.436], [3.056, 2.138, 5.369], [9.836, 2.84, 7.662], [6.588, 8.017, 8.619], [10.413, 7.744, 13.74], [6.633, 6.939, 7.415], [2.761, 8.213, 9.396], [5.746, 5.693, 6.927], [5.022, 2.165, 11.49], [9.728, 3.36, 6.108], [9.884, 9.643, 10.341], [0.722, 7.045, 12.578], [7.892, 8.933, 8.464], [1.943, 10.25, 11.112], [4.562, 0.267, 6.537], [6.863, 2.815, 7.602], [7.851, 6.33, 10.833], [10.429, 0.506, 12.473], [4.365, 0.731, 11.06], [6.753, 7.273, 10.049], [1.737, 2.535, 6.203], [1.404, 1.349, 7.279], [3.181, 6.99, 6.782], [0.442, 6.406, 9.996], [0.522, 5.616, 8.611], [4.098, 9.515, 7.403], [4.812, 9.799, 14.089], [3.752, 8.506, 10.645], [2.936, 9.624, 8.555], [5.341, 8.984, 8.292], [10.031, 4.957, 6.233], [6.345, 10.105, 13.614], [1.696, 6.51, 6.381], [1.018, 3.537, 15.95], [6.53, 1.964, 12.04], [6.272, 0.531, 16.345], [3.284, 7.019, 8.417], [5.412, 4.876, 8.288], [3.481, 9.92, 11.408], [0.457, 1.504, 9.841], [10.792, 4.443, 13.154], [1.871, 3.975, 6.971], [2.755, 5.491, 13.188], [6.883, 3.196, 6.007], [0.432, 0.26, 10.959], [1.316, 5.496, 12.51], [3.531, 8.483, 6.28], [4.197, 3.089, 12.482], [0.426, 2.668, 5.247], [4.866, 1.384, 16.034], [5.512, 3.273, 8.402], [0.095, 1.511, 8.235], [9.396, 6.707, 10.422], [7.626, 4.782, 10.538], [7.76, 3.95, 14.364], [1.271, 5.349, 10.903], [6.562, 4.777, 5.878], [7.567, 6.7, 12.428], [3.722, 9.52, 12.943], [8.687, 10.088, 9.303], [9.449, 0.382, 8.137], [4.343, 6.039, 6.202], [8.344, 2.953, 5.4], [8.083, 7.388, 13.778], [5.519, 2.82, 9.962], [5.261, 5.449, 15.174], [0.892, 5.282, 7.073], [4.426, 1.811, 6.16], [4.299, 2.592, 7.583], [5.72, 2.302, 5.312], [7.685, 1.354, 23.104], [0.865, 2.547, 19.436], [2.432, 0.21, 23.524], [0.59, 7.343, 19.366], [4.184, 1.36, 23.104], [5.948, 9.068, 19.929], [9.489, 9.952, 18.095], [2.429, 5.464, 23.532], [0.682, 2.613, 21.525], [9.432, 7.903, 23.473], [4.188, 1.299, 17.527], [7.142, 7.954, 14.928], [4.258, 2.733, 19.329], [5.937, 0.21, 23.527], [5.796, 6.78, 18.823], [5.118, 2.869, 15.515], [0.378, 0.797, 18.58], [7.535, 2.574, 19.392], [8.025, 0.728, 18.659], [0.68, 5.139, 21.717], [4.18, 6.614, 23.102], [2.356, -0.086, 18.282], [9.433, 9.271, 21.995], [6.67, 4.172, 15.916], [7.52, 7.605, 19.409], [1.202, 3.265, 17.574], [9.473, 3.168, 13.887], [9.129, 6.434, 19.314], [9.43, 5.462, 23.534], [0.682, 1.356, 23.105], [5.934, 9.275, 21.999], [5.991, 3.808, 19.943], [5.932, 5.466, 23.531], [2.468, 9.094, 19.886], [7.464, 8.838, 17.758], [2.359, 4.43, 15.743], [7.685, -0.112, 21.706], [5.932, 2.652, 23.479], [9.433, 2.648, 23.487], [2.431, 9.277, 21.995], [2.429, 7.905, 23.468], [0.681, 7.865, 21.515], [7.683, 6.611, 23.104], [0.681, -0.108, 21.709], [9.432, 4.021, 22.012], [7.692, 2.611, 21.526], [5.928, 7.906, 23.474], [0.959, 8.563, 14.615], [4.183, 7.866, 21.515], [9.466, 3.484, 19.663], [2.593, 5.128, 17.915], [4.261, 4.076, 17.915], [0.672, 5.928, 17.882], [6.018, -0.146, 18.333], [2.496, 6.493, 19.576], [7.687, 7.86, 21.517], [4.181, 5.138, 21.718], [10.034, 4.172, 15.843], [4.186, -0.108, 21.711], [5.932, 4.026, 22.009], [2.434, 2.651, 23.479], [9.459, 9.951, 16.129], [7.463, 5.828, 16.802], [5.798, 1.366, 19.555], [0.68, 6.613, 23.101], [3.533, 6.845, 17.254], [4.068, 7.733, 19.35], [9.431, 0.205, 23.525], [9.404, 8.895, 19.833], [7.684, 5.138, 21.718], [2.429, 4.024, 22.008], [4.184, 2.614, 21.522], [1.995, -0.137, 16.302], [0.84, 8.709, 17.933], [7.675, 10.025, 15.233], [3.897, 4.282, 14.159], [8.114, 0.67, 12.412], [2.401, 3.906, 19.822], [2.57, 8.354, 15.99], [9.209, 4.955, 17.701], [7.709, 2.848, 10.581], [0.381, 0.216, 14.699], [7.613, 3.314, 17.553], [4.561, 8.596, 15.173], [4.198, 9.259, 17.952], [8.715, 1.111, 14.321], [4.17, 0.626, 14.809], [8.934, 2.552, 12.04], [5.732, 7.099, 16.425], [9.075, 8.734, 13.338], [2.611, 1.425, 19.558], [0.822, 2.286, 14.929]]}, "run_times": ["melt and quench of 2 cells with the learned potential PET-MAD, 64 runs (164 atoms): 2,068 to 5,318 s each on 4 vCPUs (AMD EPYC, Intel Xeon).", "r²SCAN relaxation, 128 runs (164 atoms): 130 to 958 s each on 16 vCPUs (AMD EPYC, Intel Xeon).", "HSE06 single point, 4 runs (164 atoms): 495 to 709 s each on 16 vCPUs (AMD EPYC)."]}